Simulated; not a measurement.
{"material": "ErS on Si(110)", "family": "metallic compounds on silicon and germanium", "design": {"semiconductor": "Si", "face": "(110)", "contact": "ErS"}, "name": "ErS on Si(110)", "semiconductor": "Si", "semiconductor_face": "(110)", "contact": "ErS", "contact_structure": "relaxed from COD 1527342", "contact_space_group": "Fm-3m", "spin": "none, so any magnetic order is left out", "terminating_element": null, "segregated_element": null, "method": "Periodic cells of alternating semiconductor and contact, each with two interfaces and its own orientation of the contact, which takes the strain. The learned potential PET-MAD chose each cell's endings and arrangement. Our DFT code then relaxed all but the semiconductor's middle in r²SCAN (PAW, 480 eV). A barrier joins r²SCAN's Fermi level to the bulk's HSE06 band edges through the electrostatic potential in that middle, with spin–orbit coupling in the valence edge. It and the interface energy are means of the cell's two interfaces. The interface energy is against the bulk semiconductor and the strained contact, whose strain energy is the learned potential's, at the chemical potentials given, which are in the middle of any range that is left free, and against the pure element for any added atoms. That with no reservoir has each cell at the potentials that favour it least, of those that the two crystals allow. A relaxation has settled once its forces are under 0.12 eV/Å and the next step promises under 0.03 eV, or once they are under 0.35 eV/Å and two steps have gained under 0.03 eV.", "check_against_measurements": {"summary": "This method failed its comparison with measurements on such contacts. Against published barriers of 12 compound contacts on Si and Ge, half of them sputtered nitrides and most with one reading, it was 0.30 eV off (root mean square). The difference between two contacts was 0.36 eV off, which is worse than the 0.26 eV of predicting none, and had the right sign in only 7 of 18 pairs that differ by 0.2 eV or more. Three of the nitrides, including the worst miss, had an amorphous layer at the interface, which the calculation lacks, but it fails without them too. SiGe and interface energies are unchecked. So these values are this method's, and aren't known to be a real contact's.", "properties": {}}, "known_limit": "Where our DFT code holds a lanthanide's 4f shell in the core, it uses pslibrary's PAW files with an added f projector. That projector was set by agreement with VASP, so a repeat in VASP isn't wholly independent.", "notes": ["the 4f electrons of Er are held in the core, as for a trivalent atom", "every interface is clean and at 0 K; the search lets the outer 3 to 4 Å of each crystal mix, which for a reactive metal can take up most or all of the contact, as that may be only 11 Å thick", "the search is short and can miss the lowest arrangement, and the barriers have no image lowering or band bending", "the k-mesh is shifted to leave out the zone's centre, so states at a band's very edge aren't sampled; a negative barrier means that the Fermi level lies in the band, and its size is rough", "VASP supplied the band edges' small steps from the k-mesh to the true extrema, and the spin–orbit shift", "the learned potential was given Y in place of Er"], "caution": "Some of these results are doubtful; see the notes after them.", "electron_barrier_eV": 0.8, "hole_barrier_eV": 0.32, "hse06_band_gap_eV": 1.12, "interface_energy_J_per_m2": 0.74, "interface_energy_with_no_reservoir_J_per_m2": 1.1, "values_are": "means over the cells", "cells_without_a_result": 0, "barrier_standard_error_eV": 0.11, "barrier_standard_error_is": "from these cells' scatter", "chemical_potentials_against_the_elements_eV": {"Si": 0.0, "Er": -2.24, "S": -2.24}, "cells": [{"contact_face": "(100)", "contact_strains_percent": [6.1, -0.0], "area_angstrom2": 62.8, "formula": "Er24S24Si78", "electron_barrier_eV": 0.96, "hole_barrier_eV": 0.16, "interface_energy_J_per_m2": 0.94, "k_mesh": [6, 2, 1], "largest_force_eV_per_angstrom": 0.114, "relaxation_settled": true, "thickest_mixed_layer_angstrom": 0.0, "contact_atoms": 48, "contact_atoms_over_3.6_angstrom_from_the_semiconductors": 36, "structure_from_the_learned_potential": {"lattice_angstrom": [[0.0, 5.44, 0.0], [-11.539, 0.0, 0.0], [-5.784, 2.698, 43.103]], "species": ["S", "S", "Er", "Er", "Er", "Er", "S", "S", "S", "S", "S", "S", "Er", "Er", "Er", "Er", "Si", "Si", "Si", "Si", "Si", "Si", "Si", "Si", "Si", "Si", "Si", "Si", "Si", "Si", "Si", "Si", "Si", "Si", "Si", "Si", "Si", "Si", "Si", "Si", "Si", "Si", "Si", "Si", "Si", "Si", "Si", "Si", "Si", "Si", "Si", "Si", "Si", "Si", "Si", "Si", "Si", "Si", "Si", "Si", "Si", "Si", "Si", "Si", "Si", "Si", "Si", "Si", "Si", "Si", "Si", "Si", "Si", "Si", "Si", "Si", "Si", "Si", "Si", "Si", "Si", "Si", "Si", "Si", "Si", "Si", "Si", "Si", "Si", "Si", "Si", "Si", "Si", "Si", "Er", "Er", "Er", "Er", "S", "S", "S", "S", "S", "S", "Er", "Er", "Er", "S", "Er", "S", "Er", "S", "Er", "S", "Er", "S", "Er", "S", "Er", "S", "Er", "S", "Er", "S", "Er", "S"], "cartesian_positions_angstrom": [[-1.905, 0.665, -17.366], [-7.675, 0.718, -17.364], [-1.905, 3.388, -17.465], [-7.676, 3.433, -17.463], [-10.561, 0.691, -17.435], [-4.791, 0.69, -17.435], [-10.561, 3.412, -17.316], [-4.791, 3.411, -17.316], [-1.908, 3.272, -14.78], [-7.677, 3.551, -14.778], [-10.568, 0.696, -14.687], [-4.792, 0.692, -14.687], [-10.561, 3.415, -14.244], [-4.793, 3.412, -14.245], [-1.912, 0.418, -13.698], [-7.681, 0.971, -13.69], [-9.489, 2.776, -11.622], [-3.714, 4.048, -11.622], [-0.106, 4.042, -11.621], [-5.875, 2.781, -11.622], [-1.914, 2.487, -11.56], [-7.684, 4.332, -11.559], [-5.751, 1.405, -9.686], [-9.619, 1.404, -9.685], [-3.849, 5.413, -9.681], [-11.522, 5.411, -9.681], [-1.915, 1.313, -9.571], [-7.686, 0.065, -9.57], [-9.617, 2.723, -7.718], [-5.756, 2.723, -7.718], [-3.846, 4.089, -7.717], [-11.526, 4.088, -7.717], [-1.918, 2.719, -7.689], [-7.686, 4.091, -7.692], [-1.919, 1.365, -5.765], [-9.612, 1.366, -5.782], [-5.766, 1.366, -5.783], [0.003, -0.0, -5.78], [-7.69, -0.001, -5.764], [-3.843, 0.0, -5.78], [0.0, 4.08, -3.846], [-7.693, 4.08, -3.846], [-3.846, 4.08, -3.846], [-9.616, 2.72, -3.846], [-5.77, 2.72, -3.846], [-1.923, 2.72, -3.846], [-9.616, 1.36, -1.923], [-5.77, 1.36, -1.923], [-1.923, 1.36, -1.923], [-7.693, 0.0, -1.923], [-3.846, 0.0, -1.923], [0.0, 0.0, -1.923], [-7.693, 4.08, 0.0], [-3.846, 4.08, 0.0], [0.0, 4.08, 0.0], [-5.77, 2.72, 0.0], [-1.923, 2.72, 0.0], [-9.616, 2.72, 0.0], [-5.77, 1.36, 1.923], [-1.923, 1.36, 1.923], [-9.616, 1.36, 1.923], [-3.846, 0.0, 1.923], [0.0, 0.0, 1.923], [-7.693, 0.0, 1.923], [-3.846, 4.08, 3.846], [0.0, 4.08, 3.846], [-7.693, 4.08, 3.846], [-1.923, 2.72, 3.846], [-9.616, 2.72, 3.846], [-5.77, 2.72, 3.846], [-1.926, 1.36, 5.762], [-9.619, 1.361, 5.781], [-5.773, 1.361, 5.781], [-0.004, -0.005, 5.782], [-7.697, -0.005, 5.765], [-3.851, -0.005, 5.782], [-7.699, 4.079, 7.689], [-1.931, 2.709, 7.688], [-3.86, 4.078, 7.717], [-11.54, 4.078, 7.716], [-5.77, 2.712, 7.718], [-9.631, 2.712, 7.719], [-7.704, 0.051, 9.568], [-1.934, 1.294, 9.566], [-3.868, 5.396, 9.684], [-11.541, 5.392, 9.686], [-5.769, 1.39, 9.685], [-9.64, 1.386, 9.682], [-7.709, 4.315, 11.555], [-1.938, 2.462, 11.557], [-3.738, 4.025, 11.62], [-0.128, 4.017, 11.624], [-9.51, 2.754, 11.621], [-5.898, 2.764, 11.623], [-7.7, 0.945, 13.696], [-1.926, 0.4, 13.702], [-4.804, 3.382, 14.249], [-10.575, 3.396, 14.251], [-4.805, 0.664, 14.686], [-10.582, 0.675, 14.687], [-7.692, 3.529, 14.777], [-1.923, 3.25, 14.778], [-10.58, 3.391, 17.313], [-4.81, 3.387, 17.313], [-4.81, 0.667, 17.436], [-10.58, 0.67, 17.437], [-7.693, 3.41, 17.463], [-7.695, 0.695, 17.361], [-1.923, 3.366, 17.464], [-1.925, 0.642, 17.361], [-10.575, 3.389, 20.188], [-7.69, 3.396, 20.176], [-7.691, 0.676, 20.188], [-4.806, 0.669, 20.161], [-4.805, 3.388, 20.188], [-1.92, 3.382, 20.177], [-1.921, 0.661, 20.189], [-10.576, 0.67, 20.162], [-10.573, 0.669, 22.909], [-7.688, 0.662, 22.925], [-7.689, 3.381, 22.908], [-4.804, 3.389, 22.942], [-4.803, 0.669, 22.909], [-1.918, 0.678, 22.926], [-1.92, 3.397, 22.909], [-10.574, 3.389, 22.942]]}, "structure_relaxed_in_r2scan": {"lattice_angstrom": [[0.0, 5.44, 0.0], [-11.539, 0.0, 0.0], [-5.78, 2.7, 42.948]], "species": ["S", "S", "Er", "Er", "Er", "Er", "S", "S", "S", "S", "S", "S", "Er", "Er", "Er", "Er", "Si", "Si", "Si", "Si", "Si", "Si", "Si", "Si", "Si", "Si", "Si", "Si", "Si", "Si", "Si", "Si", "Si", "Si", "Si", "Si", "Si", "Si", "Si", "Si", "Si", "Si", "Si", "Si", "Si", "Si", "Si", "Si", "Si", "Si", "Si", "Si", "Si", "Si", "Si", "Si", "Si", "Si", "Si", "Si", "Si", "Si", "Si", "Si", "Si", "Si", "Si", "Si", "Si", "Si", "Si", "Si", "Si", "Si", "Si", "Si", "Si", "Si", "Si", "Si", "Si", "Si", "Si", "Si", "Si", "Si", "Si", "Si", "Si", "Si", "Si", "Si", "Si", "Si", "Er", "Er", "Er", "Er", "S", "S", "S", "S", "S", "S", "Er", "Er", "Er", "S", "Er", "S", "Er", "S", "Er", "S", "Er", "S", "Er", "S", "Er", "S", "Er", "S", "Er", "S", "Er", "S"], "cartesian_positions_angstrom": [[-1.906, 0.666, -17.382], [-7.676, 0.712, -17.382], [-1.906, 3.389, -17.372], [-7.676, 3.429, -17.372], [-10.561, 0.689, -17.328], [-4.791, 0.688, -17.328], [-10.56, 3.409, -17.32], [-4.791, 3.408, -17.32], [-1.908, 3.262, -14.766], [-7.677, 3.555, -14.766], [-10.564, 0.69, -14.667], [-4.79, 0.687, -14.668], [-10.562, 3.41, -14.18], [-4.791, 3.406, -14.18], [-1.909, 0.413, -13.636], [-7.68, 0.968, -13.628], [-9.482, 2.767, -11.64], [-3.711, 4.044, -11.641], [-0.119, 4.042, -11.643], [-5.888, 2.77, -11.642], [-1.916, 2.46, -11.571], [-7.686, 4.351, -11.572], [-5.751, 1.405, -9.689], [-9.622, 1.403, -9.688], [-3.851, 5.404, -9.687], [-11.522, 5.403, -9.689], [-1.917, 1.297, -9.569], [-7.686, 0.073, -9.569], [-9.618, 2.722, -7.723], [-5.759, 2.722, -7.723], [-3.849, 4.084, -7.722], [-11.526, 4.085, -7.722], [-1.918, 2.718, -7.697], [-7.688, 4.09, -7.698], [-1.921, 1.37, -5.769], [-9.613, 1.363, -5.787], [-5.767, 1.363, -5.787], [0.0, 0.0, -5.786], [-7.69, -0.005, -5.767], [-3.842, -0.0, -5.786], [0.0, 4.08, -3.846], [-7.693, 4.08, -3.846], [-3.846, 4.08, -3.846], [-9.616, 2.72, -3.846], [-5.77, 2.72, -3.846], [-1.923, 2.72, -3.846], [-9.616, 1.36, -1.923], [-5.77, 1.36, -1.923], [-1.923, 1.36, -1.923], [-7.693, 0.0, -1.923], [-3.846, 0.0, -1.923], [0.0, 0.0, -1.923], [-7.693, 4.08, 0.0], [-3.846, 4.08, 0.0], [0.0, 4.08, 0.0], [-5.77, 2.72, 0.0], [-1.923, 2.72, 0.0], [-9.616, 2.72, 0.0], [-5.77, 1.36, 1.923], [-1.923, 1.36, 1.923], [-9.616, 1.36, 1.923], [-3.846, 0.0, 1.923], [0.0, 0.0, 1.923], [-7.693, 0.0, 1.923], [-3.846, 4.08, 3.846], [0.0, 4.08, 3.846], [-7.693, 4.08, 3.846], [-1.923, 2.72, 3.846], [-9.616, 2.72, 3.846], [-5.77, 2.72, 3.846], [-1.926, 1.366, 5.769], [-9.617, 1.36, 5.789], [-5.773, 1.36, 5.788], [-0.004, -0.004, 5.79], [-7.695, -0.01, 5.772], [-3.847, -0.005, 5.791], [-7.697, 4.082, 7.703], [-1.928, 2.709, 7.703], [-3.858, 4.077, 7.728], [-11.536, 4.077, 7.728], [-5.767, 2.714, 7.729], [-9.628, 2.713, 7.729], [-7.699, 0.061, 9.58], [-1.929, 1.288, 9.578], [-3.864, 5.394, 9.697], [-11.535, 5.392, 9.698], [-5.764, 1.395, 9.697], [-9.635, 1.393, 9.696], [-7.7, 4.336, 11.583], [-1.931, 2.449, 11.584], [-3.727, 4.033, 11.654], [-0.132, 4.03, 11.655], [-9.496, 2.753, 11.653], [-5.902, 2.755, 11.654], [-7.697, 0.949, 13.644], [-1.926, 0.396, 13.646], [-4.808, 3.389, 14.195], [-10.58, 3.391, 14.196], [-4.806, 0.67, 14.695], [-10.578, 0.671, 14.694], [-7.695, 3.534, 14.792], [-1.925, 3.247, 14.792], [-10.579, 3.388, 17.357], [-4.809, 3.389, 17.357], [-4.809, 0.669, 17.36], [-10.579, 0.669, 17.36], [-7.694, 3.408, 17.403], [-7.693, 0.691, 17.423], [-1.924, 3.37, 17.403], [-1.924, 0.647, 17.423], [-10.578, 3.389, 20.183], [-7.693, 3.394, 20.108], [-7.693, 0.674, 20.195], [-4.807, 0.669, 20.095], [-4.808, 3.389, 20.183], [-1.923, 3.385, 20.108], [-1.923, 0.665, 20.196], [-10.577, 0.67, 20.095], [-10.573, 0.669, 22.81], [-7.688, 0.664, 22.88], [-7.689, 3.384, 22.799], [-4.804, 3.388, 22.894], [-4.803, 0.669, 22.81], [-1.918, 0.674, 22.881], [-1.921, 3.394, 22.799], [-10.574, 3.389, 22.894]]}}, {"contact_face": "(100)", "contact_strains_percent": [-0.0, -5.7], "area_angstrom2": 83.7, "formula": "Er30S30Si104", "electron_barrier_eV": 0.93, "hole_barrier_eV": 0.19, "interface_energy_J_per_m2": 0.13, "k_mesh": [4, 4, 1], "largest_force_eV_per_angstrom": 0.072, "relaxation_settled": true, "thickest_mixed_layer_angstrom": 0.0, "contact_atoms": 60, "contact_atoms_over_3.6_angstrom_from_the_semiconductors": 44, "structure_from_the_learned_potential": {"lattice_angstrom": [[7.693, 0.0, 0.0], [0.0, 10.879, 0.0], [-0.033, -1.845, 40.821]], "species": ["S", "S", "Er", "Er", "S", "S", "Er", "Er", "S", "S", "Er", "Er", "S", "S", "S", "S", "Er", "Er", "S", "S", "Er", "Er", "Er", "Er", "Si", "Si", "Si", "Si", "Si", "Si", "Si", "Si", "Si", "Si", "Si", "Si", "Si", "Si", "Si", "Si", "Si", "Si", "Si", "Si", "Si", "Si", "Si", "Si", "Si", "Si", "Si", "Si", "Si", "Si", "Si", "Si", "Si", "Si", "Si", "Si", "Si", "Si", "Si", "Si", "Si", "Si", "Si", "Si", "Si", "Si", "Si", "Si", "Si", "Si", "Si", "Si", "Si", "Si", "Si", "Si", "Si", "Si", "Si", "Si", "Si", "Si", "Si", "Si", "Si", "Si", "Si", "Si", "Si", "Si", "Si", "Si", "Si", "Si", "Si", "Si", "Si", "Si", "Si", "Si", "Si", "Si", "Si", "Si", "Si", "Si", "Si", "Si", "Si", "Si", "Si", "Si", "Si", "Si", "Si", "Si", "Si", "Si", "Si", "Si", "Si", "Si", "Si", "Si", "Er", "Er", "Er", "Er", "S", "S", "Er", "Er", "S", "S", "S", "S", "Er", "Er", "S", "S", "S", "S", "Er", "Er", "Er", "Er", "S", "S", "Er", "Er", "Er", "Er", "Er", "Er", "S", "S", "S", "S", "S", "S"], "cartesian_positions_angstrom": [[5.782, 5.647, -17.686], [1.935, 5.647, -17.686], [3.859, 3.834, -17.759], [7.706, 3.834, -17.759], [1.936, 9.254, -17.554], [5.782, 9.254, -17.554], [3.859, 0.204, -17.648], [7.705, 0.204, -17.648], [1.935, 2.026, -17.53], [5.782, 2.026, -17.53], [3.859, 7.437, -17.497], [7.706, 7.437, -17.497], [3.856, 3.968, -14.991], [7.702, 3.968, -14.991], [3.855, 0.182, -14.838], [7.702, 0.182, -14.838], [1.932, 2.083, -14.71], [5.778, 2.083, -14.71], [3.857, 7.368, -14.712], [0.011, 7.368, -14.712], [1.932, 9.227, -13.883], [5.778, 9.227, -13.883], [1.93, 5.557, -13.56], [5.776, 5.557, -13.56], [1.936, 2.869, -11.793], [5.783, 2.868, -11.792], [0.013, 9.315, -11.554], [3.86, 9.315, -11.554], [0.013, 4.321, -11.554], [3.859, 4.322, -11.554], [1.936, 7.868, -11.453], [5.782, 7.867, -11.454], [1.93, 1.437, -9.832], [5.778, 1.434, -9.833], [7.701, 0.022, -9.786], [3.852, 0.024, -9.786], [0.008, 5.408, -9.495], [3.855, 5.408, -9.495], [1.932, 6.739, -9.451], [5.778, 6.739, -9.451], [1.931, 2.659, -7.758], [5.776, 2.659, -7.76], [0.006, 9.608, -7.755], [3.854, 9.609, -7.756], [1.929, 8.238, -7.667], [5.775, 8.237, -7.665], [0.008, 4.012, -7.647], [3.854, 4.013, -7.646], [5.774, 6.816, -5.773], [5.774, 1.356, -5.787], [1.927, 6.818, -5.774], [1.927, 1.356, -5.786], [0.003, 0.006, -5.774], [0.004, 5.437, -5.767], [3.85, 0.006, -5.774], [3.849, 5.438, -5.767], [0.0, 9.519, -3.846], [0.0, 4.08, -3.846], [3.846, 9.519, -3.846], [3.846, 4.08, -3.846], [1.923, 2.72, -3.846], [1.923, 8.159, -3.846], [5.77, 2.72, -3.846], [5.77, 8.159, -3.846], [1.923, 1.36, -1.923], [1.923, 6.8, -1.923], [5.77, 1.36, -1.923], [5.77, 6.8, -1.923], [3.846, 5.44, -1.923], [3.846, 0.0, -1.923], [0.0, 5.44, -1.923], [0.0, 0.0, -1.923], [3.846, 4.08, 0.0], [3.846, 9.519, 0.0], [0.0, 4.08, 0.0], [0.0, 9.519, 0.0], [5.77, 8.159, 0.0], [5.77, 2.72, 0.0], [1.923, 8.159, 0.0], [1.923, 2.72, 0.0], [5.77, 6.8, 1.923], [5.77, 1.36, 1.923], [1.923, 6.8, 1.923], [1.923, 1.36, 1.923], [0.0, 0.0, 1.923], [0.0, 5.44, 1.923], [3.846, 0.0, 1.923], [3.846, 5.44, 1.923], [0.0, 9.519, 3.846], [0.0, 4.08, 3.846], [3.846, 9.519, 3.846], [3.846, 4.08, 3.846], [1.923, 2.72, 3.846], [1.923, 8.159, 3.846], [5.77, 2.72, 3.846], [5.77, 8.159, 3.846], [1.92, 1.372, 5.772], [1.919, 6.791, 5.786], [5.767, 1.373, 5.772], [5.765, 6.791, 5.786], [3.841, 5.441, 5.776], [3.843, -0.007, 5.768], [-0.005, 5.441, 5.776], [-0.004, -0.007, 5.769], [3.84, 9.441, 7.643], [-0.006, 9.441, 7.644], [5.762, 2.788, 7.668], [1.916, 2.788, 7.667], [3.839, 4.159, 7.756], [-0.007, 4.158, 7.755], [1.916, 8.088, 7.76], [5.762, 8.088, 7.76], [5.758, 1.284, 9.45], [1.912, 1.284, 9.45], [3.834, 10.832, 9.495], [-0.012, 10.832, 9.495], [3.836, 5.445, 9.791], [-0.012, 5.444, 9.791], [5.759, 6.858, 9.831], [1.912, 6.857, 9.831], [1.908, 2.408, 11.455], [5.755, 2.408, 11.455], [-0.014, 9.736, 11.548], [3.832, 9.736, 11.548], [-0.014, 3.855, 11.559], [3.832, 3.855, 11.559], [5.755, 8.284, 11.793], [1.909, 8.284, 11.793], [1.903, 0.085, 13.546], [5.75, 0.086, 13.546], [5.75, 3.76, 13.894], [1.903, 3.76, 13.894], [3.828, 1.893, 14.687], [-0.018, 1.893, 14.687], [5.748, 7.488, 14.711], [1.902, 7.488, 14.711], [3.824, 5.589, 14.872], [7.67, 5.589, 14.872], [3.826, 9.37, 14.972], [7.672, 9.37, 14.972], [7.672, 1.984, 17.466], [3.825, 1.984, 17.466], [5.748, 7.437, 17.556], [1.902, 7.437, 17.556], [5.748, 3.799, 17.488], [1.902, 3.799, 17.488], [7.672, 5.617, 17.704], [3.826, 5.617, 17.704], [3.826, 9.25, 17.733], [7.672, 9.25, 17.733], [5.748, 0.186, 17.652], [1.902, 0.186, 17.652], [1.904, 7.424, 20.395], [1.904, 3.799, 20.317], [1.904, 0.161, 20.478], [5.751, 7.424, 20.395], [5.75, 3.799, 20.317], [5.751, 0.161, 20.478], [7.673, 9.233, 20.454], [7.673, 5.606, 20.49], [7.673, 1.984, 20.287], [3.827, 9.233, 20.454], [3.826, 5.606, 20.49], [3.826, 1.984, 20.287]]}, "structure_relaxed_in_r2scan": {"lattice_angstrom": [[7.693, 0.0, 0.0], [0.0, 10.879, 0.0], [-0.029, -1.842, 40.647]], "species": ["S", "S", "Er", "Er", "S", "S", "Er", "Er", "S", "S", "Er", "Er", "S", "S", "S", "S", "Er", "Er", "S", "S", "Er", "Er", "Er", "Er", "Si", "Si", "Si", "Si", "Si", "Si", "Si", "Si", "Si", "Si", "Si", "Si", "Si", "Si", "Si", "Si", "Si", "Si", "Si", "Si", "Si", "Si", "Si", "Si", "Si", "Si", "Si", "Si", "Si", "Si", "Si", "Si", "Si", "Si", "Si", "Si", "Si", "Si", "Si", "Si", "Si", "Si", "Si", "Si", "Si", "Si", "Si", "Si", "Si", "Si", "Si", "Si", "Si", "Si", "Si", "Si", "Si", "Si", "Si", "Si", "Si", "Si", "Si", "Si", "Si", "Si", "Si", "Si", "Si", "Si", "Si", "Si", "Si", "Si", "Si", "Si", "Si", "Si", "Si", "Si", "Si", "Si", "Si", "Si", "Si", "Si", "Si", "Si", "Si", "Si", "Si", "Si", "Si", "Si", "Si", "Si", "Si", "Si", "Si", "Si", "Si", "Si", "Si", "Si", "Er", "Er", "Er", "Er", "S", "S", "Er", "Er", "S", "S", "S", "S", "Er", "Er", "S", "S", "S", "S", "Er", "Er", "Er", "Er", "S", "S", "Er", "Er", "Er", "Er", "Er", "Er", "S", "S", "S", "S", "S", "S"], "cartesian_positions_angstrom": [[5.78, 5.638, -17.598], [1.934, 5.638, -17.598], [3.857, 3.839, -17.633], [7.703, 3.839, -17.633], [1.934, 9.256, -17.484], [5.78, 9.256, -17.484], [3.857, 0.19, -17.564], [7.703, 0.19, -17.564], [1.934, 2.014, -17.475], [5.78, 2.014, -17.475], [3.857, 7.434, -17.441], [7.703, 7.434, -17.441], [3.856, 3.938, -14.937], [7.702, 3.938, -14.937], [3.855, 0.194, -14.822], [7.702, 0.194, -14.822], [1.932, 2.087, -14.616], [5.779, 2.087, -14.616], [3.856, 7.363, -14.733], [0.009, 7.363, -14.733], [1.931, 9.197, -13.886], [5.778, 9.197, -13.886], [1.932, 5.548, -13.486], [5.778, 5.548, -13.486], [1.931, 2.907, -11.784], [5.777, 2.907, -11.784], [0.008, 9.299, -11.61], [3.855, 9.299, -11.61], [0.008, 4.351, -11.553], [3.854, 4.351, -11.553], [1.932, 7.843, -11.483], [5.778, 7.843, -11.483], [1.928, 1.421, -9.84], [5.776, 1.419, -9.841], [7.699, 0.011, -9.827], [3.851, 0.012, -9.828], [0.006, 5.41, -9.489], [3.853, 5.41, -9.489], [1.93, 6.736, -9.458], [5.776, 6.736, -9.457], [1.928, 2.651, -7.767], [5.774, 2.65, -7.768], [0.004, 9.611, -7.777], [3.852, 9.612, -7.778], [1.928, 8.242, -7.683], [5.774, 8.241, -7.682], [0.005, 4.004, -7.649], [3.852, 4.004, -7.649], [5.773, 6.819, -5.782], [5.773, 1.352, -5.79], [1.926, 6.82, -5.783], [1.926, 1.351, -5.79], [0.003, 0.001, -5.786], [0.004, 5.436, -5.775], [3.85, 0.001, -5.786], [3.849, 5.437, -5.774], [0.0, 9.519, -3.846], [0.0, 4.08, -3.846], [3.846, 9.519, -3.846], [3.846, 4.08, -3.846], [1.923, 2.72, -3.846], [1.923, 8.159, -3.846], [5.77, 2.72, -3.846], [5.77, 8.159, -3.846], [1.923, 1.36, -1.923], [1.923, 6.8, -1.923], [5.77, 1.36, -1.923], [5.77, 6.8, -1.923], [3.846, 5.44, -1.923], [3.846, 0.0, -1.923], [0.0, 5.44, -1.923], [0.0, 0.0, -1.923], [3.846, 4.08, 0.0], [3.846, 9.519, 0.0], [0.0, 4.08, 0.0], [0.0, 9.519, 0.0], [5.77, 8.159, 0.0], [5.77, 2.72, 0.0], [1.923, 8.159, 0.0], [1.923, 2.72, 0.0], [5.77, 6.8, 1.923], [5.77, 1.36, 1.923], [1.923, 6.8, 1.923], [1.923, 1.36, 1.923], [0.0, 0.0, 1.923], [0.0, 5.44, 1.923], [3.846, 0.0, 1.923], [3.846, 5.44, 1.923], [0.0, 9.519, 3.846], [0.0, 4.08, 3.846], [3.846, 9.519, 3.846], [3.846, 4.08, 3.846], [1.923, 2.72, 3.846], [1.923, 8.159, 3.846], [5.77, 2.72, 3.846], [5.77, 8.159, 3.846], [1.92, 1.375, 5.781], [1.919, 6.787, 5.79], [5.766, 1.376, 5.781], [5.766, 6.787, 5.79], [3.842, 5.436, 5.789], [3.843, -0.007, 5.777], [-0.004, 5.436, 5.789], [-0.004, -0.008, 5.777], [3.84, 9.435, 7.65], [-0.006, 9.435, 7.65], [5.763, 2.79, 7.686], [1.917, 2.789, 7.685], [3.84, 4.16, 7.777], [-0.006, 4.16, 7.777], [1.917, 8.081, 7.771], [5.763, 8.081, 7.77], [5.76, 1.282, 9.461], [1.914, 1.282, 9.461], [3.837, 10.832, 9.496], [-0.01, 10.832, 9.496], [3.837, 5.434, 9.829], [-0.01, 5.433, 9.829], [5.76, 6.843, 9.841], [1.913, 6.842, 9.841], [1.911, 2.386, 11.488], [5.758, 2.386, 11.488], [-0.012, 9.764, 11.559], [3.834, 9.764, 11.559], [-0.012, 3.844, 11.613], [3.834, 3.844, 11.613], [5.757, 8.316, 11.796], [1.911, 8.316, 11.796], [1.909, 0.083, 13.493], [5.755, 0.083, 13.493], [5.754, 3.741, 13.89], [1.908, 3.741, 13.89], [3.832, 1.9, 14.723], [-0.015, 1.9, 14.723], [5.752, 7.495, 14.636], [1.906, 7.495, 14.636], [3.829, 5.603, 14.858], [7.675, 5.603, 14.858], [3.829, 9.347, 14.948], [7.676, 9.347, 14.948], [7.674, 1.973, 17.425], [3.828, 1.973, 17.425], [5.751, 7.432, 17.517], [1.904, 7.432, 17.517], [5.751, 3.798, 17.485], [1.905, 3.798, 17.485], [7.674, 5.609, 17.615], [3.828, 5.609, 17.615], [3.828, 9.259, 17.648], [7.674, 9.259, 17.648], [5.751, 0.179, 17.604], [1.905, 0.179, 17.604], [1.904, 7.426, 20.345], [1.904, 3.813, 20.298], [1.904, 0.173, 20.363], [5.75, 7.426, 20.345], [5.75, 3.813, 20.298], [5.75, 0.173, 20.363], [7.674, 9.24, 20.374], [7.674, 5.617, 20.376], [7.674, 1.994, 20.259], [3.827, 9.24, 20.374], [3.827, 5.617, 20.376], [3.827, 1.994, 20.259]]}}, {"contact_face": "(110)", "contact_strains_percent": [-0.0, -0.0], "area_angstrom2": 41.8, "formula": "Er12S14Si52", "electron_barrier_eV": 0.48, "hole_barrier_eV": 0.64, "interface_energy_J_per_m2": 0.86, "k_mesh": [4, 4, 1], "largest_force_eV_per_angstrom": 0.093, "relaxation_settled": true, "thickest_mixed_layer_angstrom": 0.0, "contact_atoms": 26, "contact_atoms_over_3.6_angstrom_from_the_semiconductors": 20, "structure_from_the_learned_potential": {"lattice_angstrom": [[3.846, 5.44, 0.0], [-3.846, 5.44, 0.0], [-0.024, -5.459, 39.093]], "species": ["S", "S", "Er", "Er", "Er", "S", "S", "Si", "Si", "Si", "Si", "Si", "Si", "Si", "Si", "Si", "Si", "Si", "Si", "Si", "Si", "Si", "Si", "Si", "Si", "Si", "Si", "Si", "Si", "Si", "Si", "Si", "Si", "Si", "Si", "Si", "Si", "Si", "Si", "Si", "Si", "Si", "Si", "Si", "Si", "Si", "Si", "Si", "Si", "Si", "Si", "Si", "Si", "Si", "Si", "Si", "Si", "Si", "Si", "S", "S", "Er", "Er", "Er", "S", "S", "Er", "Er", "S", "S", "Er", "Er", "S", "S", "Er", "Er", "S", "S"], "cartesian_positions_angstrom": [[0.021, 4.788, -15.633], [0.005, 10.227, -15.633], [-0.004, 2.07, -15.523], [0.029, 7.51, -15.522], [-1.91, 4.766, -13.672], [-1.911, 7.435, -13.612], [1.937, 7.405, -13.574], [0.034, 9.652, -11.602], [-0.01, 4.211, -11.599], [1.936, 2.907, -11.531], [-1.91, 2.779, -11.416], [-1.914, 6.83, -9.677], [-3.81, 5.433, -9.608], [-0.02, 5.434, -9.608], [1.932, 6.734, -9.603], [-1.917, 8.178, -7.726], [-1.917, 2.716, -7.707], [0.016, 9.528, -7.68], [-0.001, 4.088, -7.681], [-1.919, 6.811, -5.787], [1.927, 6.798, -5.775], [-3.84, 5.446, -5.764], [-0.001, 5.446, -5.764], [0.0, 9.519, -3.846], [0.0, 4.08, -3.846], [1.923, 2.72, -3.846], [-1.923, 2.72, -3.846], [-1.923, 6.8, -1.923], [1.923, 6.8, -1.923], [-3.846, 5.44, -1.923], [0.0, 5.44, -1.923], [0.0, 9.519, 0.0], [0.0, 4.08, 0.0], [-1.923, 8.159, 0.0], [-1.923, 2.72, 0.0], [-1.923, 6.8, 1.923], [1.923, 6.8, 1.923], [-3.846, 5.44, 1.923], [0.0, 5.44, 1.923], [0.0, 9.519, 3.846], [0.0, 4.08, 3.846], [-1.923, 8.159, 3.846], [-1.923, 2.72, 3.846], [-1.927, 6.794, 5.774], [1.92, 6.806, 5.786], [-3.854, 5.441, 5.765], [-0.001, 5.441, 5.765], [-0.015, 9.518, 7.679], [0.002, 4.078, 7.679], [-1.93, 8.147, 7.709], [-1.93, 2.728, 7.727], [-1.934, 6.718, 9.601], [3.807, 5.416, 9.61], [0.016, 5.416, 9.611], [1.912, 6.81, 9.672], [1.913, 2.758, 11.42], [-1.934, 2.881, 11.53], [-0.028, 9.631, 11.601], [0.009, 4.19, 11.603], [-1.935, 7.374, 13.574], [1.911, 7.409, 13.615], [1.914, 4.739, 13.672], [-0.028, 7.486, 15.524], [0.006, 2.047, 15.523], [-0.019, 4.764, 15.631], [-0.003, 10.205, 15.634], [1.912, 4.768, 17.625], [-1.933, 4.767, 17.596], [1.913, 7.494, 17.513], [-1.933, 7.485, 17.527], [-0.012, 2.045, 19.546], [-0.008, 7.484, 19.546], [-0.024, 4.767, 19.547], [0.002, 10.206, 19.546], [1.913, 4.769, 21.467], [-1.934, 4.768, 21.494], [1.912, 7.495, 21.582], [-1.934, 7.486, 21.568]]}, "structure_relaxed_in_r2scan": {"lattice_angstrom": [[3.846, 5.44, 0.0], [-3.846, 5.44, 0.0], [-0.021, -5.458, 38.862]], "species": ["S", "S", "Er", "Er", "Er", "S", "S", "Si", "Si", "Si", "Si", "Si", "Si", "Si", "Si", "Si", "Si", "Si", "Si", "Si", "Si", "Si", "Si", "Si", "Si", "Si", "Si", "Si", "Si", "Si", "Si", "Si", "Si", "Si", "Si", "Si", "Si", "Si", "Si", "Si", "Si", "Si", "Si", "Si", "Si", "Si", "Si", "Si", "Si", "Si", "Si", "Si", "Si", "Si", "Si", "Si", "Si", "Si", "Si", "S", "S", "Er", "Er", "Er", "S", "S", "Er", "Er", "S", "S", "Er", "Er", "S", "S", "Er", "Er", "S", "S"], "cartesian_positions_angstrom": [[0.002, 4.774, -15.608], [0.019, 10.213, -15.609], [-0.007, 2.06, -15.457], [0.028, 7.5, -15.457], [-1.913, 4.748, -13.631], [-1.913, 7.403, -13.597], [1.934, 7.425, -13.568], [0.022, 9.652, -11.608], [-0.003, 4.212, -11.607], [1.932, 2.898, -11.508], [-1.914, 2.802, -11.378], [-1.916, 6.823, -9.67], [-3.81, 5.43, -9.613], [-0.022, 5.431, -9.613], [1.93, 6.729, -9.597], [-1.918, 8.176, -7.729], [-1.918, 2.712, -7.703], [0.015, 9.527, -7.692], [-0.005, 4.087, -7.692], [-1.92, 6.813, -5.787], [1.926, 6.797, -5.772], [-3.839, 5.439, -5.768], [-0.002, 5.439, -5.768], [0.0, 9.519, -3.846], [0.0, 4.08, -3.846], [1.923, 2.72, -3.846], [-1.923, 2.72, -3.846], [-1.923, 6.8, -1.923], [1.923, 6.8, -1.923], [-3.846, 5.44, -1.923], [0.0, 5.44, -1.923], [0.0, 9.519, 0.0], [0.0, 4.08, 0.0], [-1.923, 8.159, 0.0], [-1.923, 2.72, 0.0], [-1.923, 6.8, 1.923], [1.923, 6.8, 1.923], [-3.846, 5.44, 1.923], [0.0, 5.44, 1.923], [0.0, 9.519, 3.846], [0.0, 4.08, 3.846], [-1.923, 8.159, 3.846], [-1.923, 2.72, 3.846], [-1.926, 6.794, 5.777], [1.92, 6.811, 5.792], [-3.854, 5.434, 5.774], [0.002, 5.434, 5.774], [-0.015, 9.521, 7.703], [0.006, 4.081, 7.703], [-1.928, 8.143, 7.716], [-1.928, 2.728, 7.741], [-1.93, 6.719, 9.615], [3.81, 5.418, 9.632], [0.023, 5.418, 9.632], [1.916, 6.814, 9.688], [1.915, 2.787, 11.405], [-1.932, 2.884, 11.537], [-0.023, 9.64, 11.632], [0.006, 4.2, 11.632], [-1.933, 7.414, 13.608], [1.914, 7.39, 13.636], [1.914, 4.732, 13.667], [-0.026, 7.482, 15.505], [0.007, 2.042, 15.504], [0.003, 4.756, 15.664], [-0.022, 10.196, 15.664], [1.914, 4.761, 17.592], [-1.933, 4.772, 17.551], [1.914, 7.488, 17.494], [-1.933, 7.486, 17.494], [0.002, 2.048, 19.466], [-0.022, 7.488, 19.466], [-0.032, 4.77, 19.465], [0.011, 10.21, 19.465], [1.913, 4.76, 21.338], [-1.933, 4.771, 21.377], [1.913, 7.488, 21.431], [-1.934, 7.487, 21.43]]}}, {"contact_face": "(110)", "contact_strains_percent": [-0.0, -0.0], "area_angstrom2": 62.8, "formula": "Er19S21Si78", "electron_barrier_eV": 0.82, "hole_barrier_eV": 0.3, "interface_energy_J_per_m2": 1.03, "k_mesh": [4, 4, 1], "largest_force_eV_per_angstrom": 0.108, "relaxation_settled": true, "thickest_mixed_layer_angstrom": 0.0, "contact_atoms": 40, "contact_atoms_over_3.6_angstrom_from_the_semiconductors": 30, "structure_from_the_learned_potential": {"lattice_angstrom": [[3.846, 5.44, 0.0], [-7.693, 5.44, 0.0], [1.261, -3.653, 39.367]], "species": ["Er", "Er", "S", "S", "Er", "S", "S", "S", "S", "Er", "Er", "Si", "Si", "Si", "Si", "Si", "Si", "Si", "Si", "Si", "Si", "Si", "Si", "Si", "Si", "Si", "Si", "Si", "Si", "Si", "Si", "Si", "Si", "Si", "Si", "Si", "Si", "Si", "Si", "Si", "Si", "Si", "Si", "Si", "Si", "Si", "Si", "Si", "Si", "Si", "Si", "Si", "Si", "Si", "Si", "Si", "Si", "Si", "Si", "Si", "Si", "Si", "Si", "Si", "Si", "Si", "Si", "Si", "Si", "Si", "Si", "Si", "Si", "Si", "Si", "Si", "Si", "Si", "Si", "Si", "Si", "Si", "Si", "Si", "Si", "Si", "Si", "Si", "Si", "Er", "Er", "S", "S", "S", "S", "Er", "S", "S", "Er", "Er", "Er", "Er", "Er", "S", "S", "S", "Er", "Er", "Er", "S", "S", "S", "Er", "Er", "Er", "S", "S", "S"], "cartesian_positions_angstrom": [[-2.224, 4.258, -15.743], [-3.528, 8.012, -15.746], [0.315, 5.23, -15.742], [-6.066, 7.044, -15.73], [2.896, 6.135, -15.677], [-0.954, 8.859, -15.602], [-2.876, 6.138, -14.016], [-1.742, 2.387, -13.742], [-4.021, 9.879, -13.741], [-5.406, 5.504, -13.47], [-0.342, 6.734, -13.457], [-5.892, 7.944, -11.683], [0.152, 4.304, -11.675], [-3.929, 9.22, -11.537], [-1.819, 3.043, -11.538], [-1.853, 8.11, -11.441], [-3.896, 4.151, -11.434], [-1.883, 1.414, -9.738], [-3.867, 10.841, -9.733], [-5.808, 6.796, -9.631], [0.059, 5.459, -9.629], [-1.898, 6.778, -9.541], [-3.854, 5.477, -9.532], [-1.889, 2.742, -7.752], [-3.867, 9.506, -7.753], [1.903, 2.699, -7.691], [0.032, 4.111, -7.692], [-1.918, 8.171, -7.663], [-3.835, 4.078, -7.661], [-1.922, 6.802, -5.754], [-5.771, 6.789, -5.766], [-1.91, 1.376, -5.802], [-3.84, 5.441, -5.751], [-0.005, -0.012, -5.8], [0.009, 5.455, -5.764], [-3.846, 4.08, -3.846], [-3.846, 9.519, -3.846], [0.0, 4.08, -3.846], [-1.923, 8.159, -3.846], [1.923, 2.72, -3.846], [-1.923, 2.72, -3.846], [-1.923, 6.8, -1.923], [-5.77, 6.8, -1.923], [-1.923, 1.36, -1.923], [-3.846, 5.44, -1.923], [0.0, 0.0, -1.923], [0.0, 5.44, -1.923], [-3.846, 4.08, 0.0], [-3.846, 9.519, 0.0], [0.0, 4.08, 0.0], [-1.923, 8.159, 0.0], [1.923, 2.72, 0.0], [-1.923, 2.72, 0.0], [-1.923, 6.8, 1.923], [-5.77, 6.8, 1.923], [-1.923, 1.36, 1.923], [-3.846, 5.44, 1.923], [0.0, 0.0, 1.923], [0.0, 5.44, 1.923], [-3.846, 4.08, 3.846], [-3.846, 9.519, 3.846], [0.0, 4.08, 3.846], [-1.923, 8.159, 3.846], [1.923, 2.72, 3.846], [-1.923, 2.72, 3.846], [-1.93, 6.799, 5.751], [-5.779, 6.786, 5.765], [-1.918, 1.373, 5.802], [-3.848, 5.438, 5.751], [-0.013, -0.016, 5.802], [0.002, 5.451, 5.764], [-3.851, 4.069, 7.658], [-1.934, 8.161, 7.661], [0.019, 4.102, 7.689], [1.89, 2.69, 7.693], [-3.881, 9.498, 7.753], [-1.903, 2.734, 7.755], [-3.876, 5.462, 9.534], [-1.918, 6.761, 9.534], [0.037, 5.44, 9.631], [-5.831, 6.783, 9.631], [-1.904, 1.395, 9.734], [-3.886, 10.825, 9.738], [-3.921, 4.133, 11.433], [-1.875, 8.085, 11.435], [-1.847, 3.021, 11.536], [-3.95, 9.197, 11.537], [0.122, 4.285, 11.678], [-5.917, 7.93, 11.684], [-0.365, 6.721, 13.465], [-5.427, 5.495, 13.469], [-1.759, 2.369, 13.744], [-4.035, 9.856, 13.741], [-2.896, 6.11, 14.024], [-0.972, 8.83, 15.604], [2.872, 6.111, 15.675], [-6.088, 7.017, 15.742], [0.294, 5.202, 15.732], [-2.242, 4.229, 15.751], [-3.549, 7.99, 15.747], [0.953, 3.398, 17.733], [-0.338, 7.037, 17.728], [-5.45, 5.175, 17.734], [-1.595, 2.446, 17.699], [-2.898, 6.111, 17.686], [-4.191, 9.776, 17.682], [-2.254, 4.296, 19.681], [-3.536, 7.943, 19.666], [2.876, 6.09, 19.701], [-0.965, 8.822, 19.696], [-6.101, 7.019, 19.686], [0.303, 5.212, 19.673], [-5.46, 5.194, 21.63], [0.943, 3.418, 21.634], [-0.324, 6.998, 21.636], [-4.166, 9.7, 21.69], [-1.612, 2.486, 21.685], [-2.913, 6.146, 21.673]]}, "structure_relaxed_in_r2scan": {"lattice_angstrom": [[3.846, 5.44, 0.0], [-7.693, 5.44, 0.0], [1.264, -3.653, 39.162]], "species": ["Er", "Er", "S", "S", "Er", "S", "S", "S", "S", "Er", "Er", "Si", "Si", "Si", "Si", "Si", "Si", "Si", "Si", "Si", "Si", "Si", "Si", "Si", "Si", "Si", "Si", "Si", "Si", "Si", "Si", "Si", "Si", "Si", "Si", "Si", "Si", "Si", "Si", "Si", "Si", "Si", "Si", "Si", "Si", "Si", "Si", "Si", "Si", "Si", "Si", "Si", "Si", "Si", "Si", "Si", "Si", "Si", "Si", "Si", "Si", "Si", "Si", "Si", "Si", "Si", "Si", "Si", "Si", "Si", "Si", "Si", "Si", "Si", "Si", "Si", "Si", "Si", "Si", "Si", "Si", "Si", "Si", "Si", "Si", "Si", "Si", "Si", "Si", "Er", "Er", "S", "S", "S", "S", "Er", "S", "S", "Er", "Er", "Er", "Er", "Er", "S", "S", "S", "Er", "Er", "Er", "S", "S", "S", "Er", "Er", "Er", "S", "S", "S"], "cartesian_positions_angstrom": [[-2.232, 4.271, -15.657], [-3.522, 8.001, -15.664], [0.303, 5.235, -15.704], [-6.059, 7.042, -15.7], [2.894, 6.134, -15.635], [-0.956, 8.864, -15.628], [-2.876, 6.139, -13.971], [-1.778, 2.366, -13.765], [-3.988, 9.894, -13.765], [-5.408, 5.55, -13.406], [-0.338, 6.684, -13.374], [-5.885, 7.953, -11.689], [0.138, 4.281, -11.683], [-3.911, 9.224, -11.515], [-1.846, 3.03, -11.512], [-1.846, 8.104, -11.456], [-3.905, 4.161, -11.458], [-1.897, 1.395, -9.735], [-3.859, 10.852, -9.733], [-5.798, 6.801, -9.632], [0.044, 5.445, -9.632], [-1.904, 6.775, -9.539], [-3.85, 5.474, -9.532], [-1.896, 2.739, -7.754], [-3.863, 9.503, -7.755], [1.905, 2.697, -7.696], [0.028, 4.106, -7.696], [-1.919, 8.168, -7.666], [-3.839, 4.077, -7.664], [-1.923, 6.803, -5.755], [-5.771, 6.79, -5.769], [-1.912, 1.374, -5.802], [-3.84, 5.439, -5.754], [-0.005, -0.013, -5.802], [0.007, 5.451, -5.769], [-3.846, 4.08, -3.846], [-3.846, 9.519, -3.846], [0.0, 4.08, -3.846], [-1.923, 8.159, -3.846], [1.923, 2.72, -3.846], [-1.923, 2.72, -3.846], [-1.923, 6.8, -1.923], [-5.77, 6.8, -1.923], [-1.923, 1.36, -1.923], [-3.846, 5.44, -1.923], [0.0, 0.0, -1.923], [0.0, 5.44, -1.923], [-3.846, 4.08, 0.0], [-3.846, 9.519, 0.0], [0.0, 4.08, 0.0], [-1.923, 8.159, 0.0], [1.923, 2.72, 0.0], [-1.923, 2.72, 0.0], [-1.923, 6.8, 1.923], [-5.77, 6.8, 1.923], [-1.923, 1.36, 1.923], [-3.846, 5.44, 1.923], [0.0, 0.0, 1.923], [0.0, 5.44, 1.923], [-3.846, 4.08, 3.846], [-3.846, 9.519, 3.846], [0.0, 4.08, 3.846], [-1.923, 8.159, 3.846], [1.923, 2.72, 3.846], [-1.923, 2.72, 3.846], [-1.93, 6.801, 5.757], [-5.776, 6.789, 5.772], [-1.918, 1.372, 5.805], [-3.846, 5.435, 5.758], [-0.011, -0.016, 5.806], [0.0, 5.447, 5.773], [-3.85, 4.072, 7.672], [-1.93, 8.162, 7.671], [0.017, 4.101, 7.704], [1.896, 2.693, 7.704], [-3.873, 9.501, 7.764], [-1.907, 2.733, 7.763], [-3.864, 5.464, 9.547], [-1.92, 6.77, 9.546], [0.026, 5.437, 9.643], [-5.812, 6.796, 9.643], [-1.912, 1.387, 9.749], [-3.872, 10.845, 9.75], [-3.926, 4.151, 11.478], [-1.859, 8.08, 11.48], [-1.867, 3.018, 11.536], [-3.92, 9.211, 11.536], [0.116, 4.278, 11.699], [-5.904, 7.954, 11.7], [-0.362, 6.663, 13.424], [-5.428, 5.563, 13.416], [-1.8, 2.353, 13.803], [-3.988, 9.879, 13.801], [-2.894, 6.109, 14.026], [-0.973, 8.828, 15.695], [2.872, 6.113, 15.676], [-6.075, 7.012, 15.76], [0.284, 5.207, 15.754], [-2.254, 4.241, 15.718], [-3.541, 7.981, 15.71], [0.95, 3.393, 17.685], [-0.334, 7.028, 17.711], [-5.458, 5.185, 17.699], [-1.607, 2.466, 17.674], [-2.899, 6.117, 17.666], [-4.185, 9.751, 17.656], [-2.254, 4.295, 19.615], [-3.541, 7.94, 19.626], [2.877, 6.095, 19.606], [-0.971, 8.836, 19.63], [-6.102, 7.019, 19.617], [0.308, 5.197, 19.6], [-5.461, 5.201, 21.543], [0.946, 3.414, 21.535], [-0.329, 7.004, 21.519], [-4.173, 9.726, 21.568], [-1.611, 2.477, 21.561], [-2.902, 6.126, 21.549]]}}], "notes_on_the_results": {"notes": ["at hole barriers under 0.25 eV the Fermi level is inside r²SCAN's own valence band, whose holes may hold the barrier up", "the search could add or remove atoms at the chemical potentials given, as if from a reservoir, and the interface energy includes what that gained; had the two crystals been their only source, with pure elements left over, the same cells would give 1.10 J/m², or less if those elements reacted in turn"]}, "run_times": ["structure search with the learned potential PET-MAD, 4 runs (78 to 164 atoms): 567 to 1,025 s each on 16 vCPUs (AMD EPYC).", "r²SCAN relaxation in our DFT code, 4 runs (78 to 164 atoms): 51 to 208 s each on 16 vCPUs (AMD EPYC, Intel Xeon).", "r²SCAN single point in our DFT code (126 atoms): 198 s on 16 vCPUs (AMD EPYC).", "r²SCAN single point in our DFT code, 3 runs (78 to 164 atoms): 62 to 392 s each on 16 vCPUs (Intel Xeon)."]}